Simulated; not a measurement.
{"step": "cyclo[C(CHCH2)CHCHCHCHCH]* → cyclo[C(CHCH)CHCHCHCHCH]* + H*", "face": "Mo(110)", "about": "Part of a network of reactions for the thermal atomic layer deposition of Mo on itself. The slab was cut from the crystal at rev-vdW-DF2's lattice (a = 3.149 Å), and is 6.7 Å thick, with its lowest 50% of atoms held. In rev-vdW-DF2's tests of this slab with Cl, CO and an adatom, a finer k-mesh than the energies' moved an energy of adsorption by up to 0.03 eV (1.5%), a wider cell (where the site was the same) by 0.02 eV (0.8%), and more held layers by 0.02 eV (0.9%), where the percentages are of those energies' mean size. ", "method": "Plane-wave PAW DFT in our DFT code. rev-vdW-DF2 made the structures and vibrations, from starts that learned potentials proposed, and r²SCAN+rVV10, optB88-vdW and RPBE are single points on those structures. optB88-vdW is close kin to rev-vdW-DF2, so their agreement shows little, and RPBE has no dispersion, so it binds large fragments too weakly. A star marks what is adsorbed. Each fragment is alone in its cell on a clean face, where a film that grows is crowded and rough. Energies are electronic, with no zero-point energy unless they say so. The slab is Mo64, with its lowest 32 atoms held, in a cell of 1.12 nm² by 22.5 Å, with a dipole correction. Its k-mesh is 2×2 shifted for structures and 3×3 for energies, which are extrapolated from a Gaussian smearing of 0.2 eV. Each energy had a search for lower electronic states. rev-vdW-DF2's also tested for a magnet, and the other methods have spin only where it found one. Wavenumbers are with the slab held still, so by the reduced mass the stretch of a bond to one of its atoms is too low, by up to about half where that atom is much the lighter. Reactants and products are each at their lowest found, and apart, from runs that aren't among those timed here. Free molecules and solids were relaxed in rev-vdW-DF2 too, in cells and meshes of their own, and each method has one cutoff for them and the slab. Atoms count as bonded within 1.22 times the sum of their covalent radii plus 0.1 Å, and hollows of different stacking aren't told apart.", "search": "The learned potential PET-MAD began 18 scans and 40 guesses with the bonds half made, and refined the lowest, which it also tried at 24 other places. Another learned potential climbed from 32 copies of the lowest tops. DFT tried 4 of the lowest paths, and a lower one may exist. Moves between sites and conformers are taken to be faster than the step. One calculator jumped between all these structures, which is the likely cause of any warning on its trajectory's energy.", "known_errors": ["Against 15 barriers of small molecules on Ru, Rh, Ir and NiAl, derived from measurements (three are those of functionals that match molecular beams, one of them RPBE), the mean absolute error was 0.41 eV (46% of the mean size) in rev-vdW-DF2, 0.50 (55%) in r²SCAN+rVV10, 0.35 (39%) in optB88-vdW and 0.16 (18%) in RPBE. On average rev-vdW-DF2 put the 7 from the gas 0.56 eV (77%) too low, the 5 splittings on the surface 0.29 eV (31%) too low and the 3 recombinations 0.28 eV (22%) too high. In rev-vdW-DF2, 29 differences between them of over 0.2 eV (0.87 on average) were 58% off, and 86% had the right sign. So rev-vdW-DF2 missed our pass mark (0.2 eV and 25%, with differences under 50% off and 85% right in sign). RPBE met it. Trends between faces are barely tested. No measured case had a halogen, a precursor or a large ligand, or was on Mo or a silicide.", "A random 162 steps were searched again on PET-MAD alone, about three times as hard and from another seed. In rev-vdW-DF2 its top was over 0.1 eV lower (about 14% of a typical barrier) in 24, and that much higher in 11. Only 10 of the lower ones were converged saddles that lead to the products, and those were at most 0.5 eV lower.", "As a test of the program alone, VASP made r²SCAN+rVV10 single points on the same structures for 1099 steps of smaller fragments without spin. Its barriers differed from our DFT code's by a mean 0.004 eV (0.6% of their mean size), and by at most 0.03."], "outcome": "The top is a saddle that was converged on DFT's forces, with a negative curvature along its mode. DFT relaxations from its two sides gave the structures before and after it. Those could stop at 0.05 eV/Å, so either may be a shelf and no true minimum.", "top_above_the_reactants_eV": {"rev-vdW-DF2": 0.62, "r²SCAN+rVV10": 0.67, "optB88-vdW": 0.65, "RPBE": 0.66, "range": "0.05 eV, 8% of their mean size (0.05 eV without RPBE)"}, "top_above_the_free_molecule_eV": {"rev-vdW-DF2": -3.42, "r²SCAN+rVV10": -3.81, "optB88-vdW": -3.09, "RPBE": -1.22, "range": "2.59 eV, 90% of their mean size (0.72 eV without RPBE)", "signs": "agree"}, "reaction_energy_eV": {"rev-vdW-DF2": -0.29, "r²SCAN+rVV10": -0.33, "optB88-vdW": -0.23, "RPBE": -0.22, "range": "0.11 eV, 41% of their mean size (0.10 eV without RPBE)", "signs": "agree"}, "rates": {"about": "By transition-state theory, at kT/h over the highest in free energy of the top and the two sides, with no tunnelling, diffusion or count of equivalent paths. Where two fragments meet, a constant is per site, and is to be multiplied by both coverages. The adsorbate's atoms vibrate harmonically on a rigid slab, with imaginary modes and those under 50 cm⁻¹ raised to that, which understates the entropy of what is loosely bound.", "°C": [200, 300, 400], "forward": {"rev-vdW-DF2_zero_point_change_to_the_top_eV": -0.15, "rev-vdW-DF2_prefactor_over_the_top_at_300_°C_per_s": "9.3e+12", "log10_rate_constant_per_s": {"rev-vdW-DF2": [7.9, 8.8, 9.5], "r²SCAN+rVV10": [7.3, 8.4, 9.1], "optB88-vdW": [7.5, 8.5, 9.3], "RPBE": [7.4, 8.5, 9.2], "range": [0.6, 0.4, 0.4], "range_without_RPBE": [0.6, 0.4, 0.4]}}, "backward": {"rev-vdW-DF2_zero_point_change_to_the_top_eV": 0.0, "rev-vdW-DF2_prefactor_over_the_top_at_300_°C_per_s": "1.1e+13", "log10_rate_constant_per_s": {"rev-vdW-DF2": [3.4, 5.1, 6.3], "r²SCAN+rVV10": [2.3, 4.2, 5.6], "optB88-vdW": [3.6, 5.3, 6.5], "RPBE": [3.6, 5.3, 6.5], "range": [1.3, 1.1, 0.9], "range_without_RPBE": [1.3, 1.1, 0.9]}}, "from_the_gas": {"about": "Of an ideal gas that is trapped at every collision, and then either leaves or takes this step, on 15 sites a nm².", "collisions_per_site_and_s_at_10_Pa": [7900.0, 7200.0, 6600.0], "log10_chance_per_collision": {"rev-vdW-DF2": [0.0, 0.0, 0.0], "r²SCAN+rVV10": [0.0, 0.0, 0.0], "optB88-vdW": [0.0, 0.0, 0.0], "RPBE": [0.0, 0.0, 0.0], "range": [0.0, 0.0, 0.0], "range_without_RPBE": [0.0, 0.0, 0.0]}}}, "in_rev-vdW-DF2": {"apart": {"cyclo[C(CHCH2)CHCHCHCHCH]*": "C to 3 Mo; C to 1 Mo (×5); C to 2 Mo (×2)", "cyclo[C(CHCH)CHCHCHCHCH]*": "C to 3 Mo; C to 2 Mo (×3); C to 1 Mo (×4)", "H*": "H to 3 Mo"}, "along_the_path": {"before": {"eV_against_the_top_on_the_structures_mesh": -0.6, "parting_C1–H2_Å": 1.14, "bonded": "C to 3 Mo; C to 1 Mo (×5); C to 2 Mo (×2)"}, "top": {"eV_against_the_top_on_the_structures_mesh": 0.0, "parting_C1–H2_Å": 1.67, "bonded": "C to 3 Mo; H to 1 Mo (×2); C to 1 Mo (×4); C to 2 Mo (×3)"}, "after": {"eV_against_the_top_on_the_structures_mesh": -0.95, "parting_C1–H2_Å": 3.12, "bonded": "C to 3 Mo; H to 3 Mo; H to 1 Mo; C to 1 Mo (×4); C to 2 Mo (×3)"}}, "at_the_top": {"bonds_to_the_slab_Å": {"C1–Mo(s)": [2.23, 2.27, 2.29], "H2–Mo(s)": [1.8], "H3–Mo(s)": [2.09], "C4–Mo(s)": [2.24], "C6–Mo(s)": [2.54, 2.64], "C7–Mo(s)": [2.2], "C9–Mo(s)": [2.52, 2.6], "C11–Mo(s)": [2.2], "C13–Mo(s)": [2.57, 2.67], "C15–Mo(s)": [2.3]}, "own_bonds_Å": {"C1–H3": 1.14, "C1–C4": 1.44, "C4–C6": 1.45, "C6–C7": 1.45, "C7–C9": 1.44, "C9–C11": 1.45, "C11–C13": 1.45, "C6–C15": 1.47, "C13–C15": 1.43}, "bader_charge_e": -1.63, "bader_charges_e": {"C1": -0.52, "C4": -0.15, "C6": -0.13, "C7": -0.18, "C9": -0.19, "C11": -0.19, "C13": -0.15, "C15": -0.18}, "work_function_eV": {"clean": 4.84, "with_it": 4.08}, "d_band_centre_of_the_bonded_atoms_when_clean_eV": -0.21, "largest_move_of_a_slab_atom_Å": 0.15, "wavenumbers_cm-1": "888i 104 155 185 227 242 314 344 399 424 455 472 490 505 554 592 605 672 677 703 731 785 832 858 893 947 955 964 1085 1090 1100 1151 1176 1230 1301 1326 1332 1358 1371 1413 1593 2505 2956 3026 3041 3055 3070 3076", "structure_Å": "C1 0.00 0.00 1.60; H2 -0.76 -1.46 1.86; H3 -0.91 0.56 2.01; C4 1.18 0.51 2.26; H5 1.09 1.38 2.92; C6 2.45 -0.18 2.16; C7 2.45 -1.63 2.25; H8 1.58 -2.13 2.67; C9 3.70 -2.34 2.17; H10 3.68 -3.40 2.46; C11 4.97 -1.64 2.33; H12 5.80 -2.16 2.80; C13 4.94 -0.19 2.33; H14 5.84 0.32 2.68; C15 3.72 0.55 2.31; H16 3.69 1.55 2.75; Mo(s) -0.28 -1.66 0.14; Mo(s) -1.29 0.97 -0.01; Mo(s) 1.47 0.86 0.07; Mo(s) 2.49 -1.76 0.05; Mo(s) 5.20 -1.70 0.14; Mo(s) 4.25 0.86 0.09"}}, "notes": ["No barrier was sought between the gas and its adsorbed state."], "run_times": ["a search for a fragment's poses with the learned potential PET-MAD (80 atoms): 208 s on 16 vCPUs (AMD EPYC).", "a search for a step's saddles with the learned potential PET-MAD (80 atoms): 325 s on 16 vCPUs (AMD EPYC).", "rev-vdW-DF2 search for a saddle and its ends in our DFT code, with the learned potential PET-MAD choosing the steps, 2 runs (80 atoms): 436 to 864 s each on 16 vCPUs (AMD EPYC).", "rev-vdW-DF2 relaxation of a slab in our DFT code (64 atoms): 29 s on 16 vCPUs (AMD EPYC).", "rev-vdW-DF2 single point on a slab in our DFT code, with a search for lower electronic states, 3 runs (64 to 80 atoms): 19 to 242 s each on 16 vCPUs (AMD EPYC).", "r²SCAN+rVV10 single point on a slab in our DFT code, with a search for lower electronic states, 2 runs (64 to 80 atoms): 123 to 211 s each on 16 vCPUs (AMD EPYC).", "optB88-vdW single point on a slab in our DFT code, with a search for lower electronic states, 2 runs (64 to 80 atoms): 37 to 40 s each on 16 vCPUs (AMD EPYC).", "RPBE single point on a slab in our DFT code, with a search for lower electronic states, 2 runs (64 to 80 atoms): 32 to 37 s each on 16 vCPUs (AMD EPYC).", "searches for saddles and their ends with a learned potential, and not DFT (80 atoms): 11 s on one shared H100.", "rev-vdW-DF2 force constants of an adsorbate by finite differences in our DFT code, 3 runs (80 atoms): 386 to 457 s each on 16 vCPUs (AMD EPYC)."]}